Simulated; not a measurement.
{"formula": "BaAgAu2Sn", "space_group": "I-4m2", "property": "Mössbauer parameters", "of": {"nucleus": "197Au"}, "method": {"name": "r²SCAN", "program": "dft", "known_error": "Those of linear gold(I) were 11 to 38% too small, and those of square-planar gold(III) up to 1.9 mm/s off, most of all where the measured one is near zero."}, "notes": ["Spin–orbit coupling is left out, which can move the gradients at and beside Au and Sn. In our tests it moved some heavy elements' by next to nothing, and Bi's in Bi₂Se₃ by over half.", "Where the asymmetry is near 1, the signs and Vzz's axis say little.", "The line was fitted to shifts from −1.47 to +2.45 mm/s, so one outside that range may be further off."], "values": {"sites": {"Au": {"isomer_shift_mm_per_s": null, "quadrupole_splitting_mm_per_s": 2.36, "Vzz_1e21_V_per_m2": 19.9, "asymmetry": 0.86, "Vzz_axis": "at right angles to c"}}}, "structure": {"cell": {"a": 4.561, "c": 12.153}, "sites": [["Ba", "2a", 0, 0, 0], ["Ag", "2c", 0, 0.5, 0.25], ["Au", "4e", 0, 0, 0.3864], ["Sn", "2d", 0, 0.5, 0.75]], "relaxed_in": "r²SCAN", "starting_structure": "a calculated one from the Alexandria database"}, "ground_state": {"method": "r²SCAN", "program": "dft", "energy_above_hull_meV_per_atom": 42, "magnetic_order": "none"}, "notes_on_the_results": {"notes": ["The parameters are for atoms at rest. Velocities are for the γ ray of 77.3 keV. The splitting has the sign of eQVzz, for the ground level's tabulated quadrupole moment Q of +547 mb (Stone, IAEA, INDC(NDS)-0833, 2021).", "At Au the isomer shift comes out as +4.07 mm/s.", "By Löwdin's projections in the DFT code, Au's d orbitals hold 9.70 electrons, and dxy + dx²−y² − (dxz + dyz)/2 − dz² is −0.03, with z along the axis of Vzz. These counts move charge from anions to cations, so they compare only between sites with like neighbours, and to about 0.03 electron. A positive imbalance makes Vzz more positive, but uneven p orbitals, which aren't counted, often outweigh it.", "The isomer shift is against a source in Pt, from the density at the nucleus by a straight line that is fitted to the measured shifts of 12 sites. It misses those by nearly a fifth of their range, so the shift isn't given as a value."]}, "run_times": {"this_property": ["r²SCAN single point with electric field gradients (5 atoms, 3,200 k-points): 53 s on 4 vCPUs (Intel Xeon).", "r²SCAN single point with electric field gradients on a coarser k-mesh as a check (5 atoms, 1,600 k-points): 43 s on 4 vCPUs (Intel Xeon).", "r²SCAN single point (5 atoms, 800 k-points): 29 s on 4 vCPUs (AMD EPYC).", "Together these used 8.3 vCPU-minutes."]}}